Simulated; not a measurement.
{"formula": "LiNp4O12", "space_group": "P-1", "property": "relaxed structure and formation energy", "method": {"name": "r²SCAN+U (U = 1 eV on Np)", "program": "dft", "known_error": "On 18 oxides and halides of Np and Pu in our tests, each left out of the fit of its elements' energies, it missed measured formation enthalpies by 0.04 eV per atom on average, but, partly against estimated enthalpies, it put some halides 0.05 to 0.27 too low."}, "notes": ["A learned potential took the relaxation's first steps, and DFT finished it. No distortion of lower symmetry was looked for, except any that an order of spins or orbitals brings, so the crystal may be unstable against one.", "The values with spin–orbit coupling rest on a further run, with no atom moved and the spins started along c. All the others leave it out.", "The hull is built from a list of measured and predicted phases of these elements, in the same method. Most of those were relaxed by a learned potential and then loosely by DFT, which in a few left the potential's cell as it was.", "The energies of the metals with a U, and of O₂, F₂ and Cl₂, each have a shift that is fitted to measured formation enthalpies.", "A label such as Np1 counts that element's sites, in the structure's order.", "The formation energy is relative to bcc Li, Np's fitted energy and O₂'s fitted energy.", "Our list of phases has no other structure of this formula, so none was compared.", "The moments on neptunium are the spins alone, without the orbital moment, which opposes the spin and is usually as large or larger. The real moments on neptunium, and their order, may be quite different, or they may vanish.", "Neptunium has no stable isotope, so this crystal is radioactive.", "The formation energy isn't corrected for spin–orbit coupling.", "In our tests on NpO₂ and PuO₂, the gap in r²SCAN+U was 0.9 to 1.4 eV too narrow (against the measured gaps in McCleskey et al., J. Appl. Phys. 113, 013515, 2013).", "With spin–orbit coupling a gap in r²SCAN+U is usually too narrow, so it needn't be nearer the real one than the gap without.", "r²SCAN+U can choose the wrong magnetic order, or give one to a crystal that really has none.", "With a U, an order of the f orbitals can distort a crystal far more than it really does."], "caution": "Some of these results are doubtful; see the notes after them.", "structure": {"cell": {"a": 6.897, "b": 6.905, "c": 6.918, "alpha": 108.44, "beta": 107.89, "gamma": 109.07}, "sites": [["Li", "1a", 0, 0, 0], ["Np", "1b", 0, 0, 0.5], ["Np", "1c", 0, 0.5, 0], ["Np", "1d", 0.5, 0, 0], ["Np", "1h", 0.5, 0.5, 0.5], ["O", "2i", 0.0073, 0.2843, 0.6941], ["O", "2i", 0.1689, 0.1631, 0.3721], ["O", "2i", 0.1945, 0.8206, 0.0025], ["O", "2i", 0.2687, 0.5055, 0.1782], ["O", "2i", 0.3371, 0.0931, 0.808], ["O", "2i", 0.4159, 0.6848, 0.6855]], "relaxed_in": "r²SCAN+U (U = 1 eV on Np)", "before_relaxation": {"source": "a calculated one from the Alexandria database", "space_group": "Immm", "cell": {"a": 8.044, "b": 8.122, "c": 8.131}, "sites": [["Li", "2a", 0, 0, 0], ["Np", "8k", 0.25, 0.25, 0.25], ["O", "8l", 0, 0.1914, 0.1945], ["O", "8m", 0.2947, 0, 0.2691], ["O", "8n", 0.2969, 0.2345, 0]]}}, "values": {"formation_energy_eV_per_atom": -2.873, "energy_above_hull_meV_per_atom": 28, "band_gap_eV": 1.54, "gap_is_direct": false, "least_direct_gap_eV": 1.58, "density_g_per_cm3": 7.25, "volume_Å3_per_atom": 15.45, "magnetic_order": "ferrimagnetic", "kind_of_order_is_decided_in_this_method": true, "net_moment_μB_per_formula_unit": 1.0, "band_gap_with_spin_orbit_eV": 1.09, "dimensions_of_bonding": 3, "is_polar": false, "nearest_neighbours_Å": {"Np–O": 1.86, "Li–O": 2.1}, "neighbours": {"Li": "4 O (2 at 2.10 and 2 at 2.17 Å) [LiO₄ square]", "Np1": "6 O (2 at 1.95, 2 at 1.97 and 2 at 2.34 Å) [NpO₆ octahedron, uneven bonds, angles 87 to 93°]", "Np2": "6 O (2 at 1.86, 2 at 2.17 and 2 at 2.19 Å, the nearest two 180° apart) [NpO₆ octahedron, uneven bonds, angles 87 to 93°]", "Np3": "6 O (2 at 1.88, 2 at 2.07 and 2 at 2.28 Å) [NpO₆ octahedron, uneven bonds]", "Np4": "6 O (2 at 1.88, 2 at 2.32 and 2 at 2.33 Å, the nearest two 180° apart) [NpO₆ octahedron, uneven bonds, angles 82 to 98°]", "O1": "2 Np at 1.97 and 2.19 Å (152° apart)", "O2": "2 Np at 1.95 and 2.32 Å and 1 Li at 2.17 Å", "O3": "2 Np at 2.07 and 2.17 Å and 1 Li at 2.10 Å", "O4, O5 and O6": "2 Np (1 at 1.86 to 1.88 and 1 at 2.28 to 2.34 Å) (149 to 153° apart)"}, "shortest_distances_of_other_pairs_Å": {"Li–Np": 3.45}, "lowest_mixture_of_other_formulas": [{"formula": "NpO3", "space_group": "I4/mcm", "share_of_atoms": 0.588, "formation_energy_eV_per_atom": -2.846, "structure_is_by_analogy": true}, {"formula": "Np2O5", "space_group": "C2/c", "share_of_atoms": 0.206, "formation_energy_eV_per_atom": -3.232, "structure_is_from": "the Materials Project"}, {"formula": "Li2NpO4", "space_group": "Pnma", "share_of_atoms": 0.206, "formation_energy_eV_per_atom": -2.728, "structure_is_by_analogy": true}], "energy_above_that_mixture_meV_per_atom": 28}, "notes_on_the_results": {"notes": ["The crystal's relaxation began in space group Immm with 17 atoms in the primitive cell, and didn't keep that symmetry.", "Through its 4 O, Li shares corners with 8 Np. Through its 6 O, each Np shares corners with 2 Li and 6 Np (Np–O–Np 139 to 153°).", "Occupations of the f shells' natural orbitals, out of 1 for each spin, with U = 1 eV on Np: Np4, majority 0.99 × 2, 0.50, 0.21, 0.20, 0.06, 0.04 and minority 0.37, 0.16 × 2, 0.06, 0.04, 0.02, 0.00; Np2, majority 1.00, 0.53, 0.29, 0.27, 0.17, 0.14, 0.08 and minority 0.45, 0.21 × 2, 0.14, 0.11, 0.08, 0.00; Np1, majority 1.00, 0.45, 0.43, 0.19, 0.17, 0.13, 0.12 and minority 0.35, 0.31, 0.17, 0.15, 0.12, 0.11, 0.00; Np3, majority 1.00, 0.51, 0.35, 0.23, 0.16, 0.15, 0.09 and minority 0.43, 0.25, 0.19, 0.13 × 2, 0.09, 0.00. These 5f orbitals are found without spin–orbit coupling, which would mix them, so the real states are combinations of them.", "The electrons with a U may settle in several states, and this is the lowest that a search found in this cell. The orbitals with a U have less symmetry than the starting structure, and the atoms were free to follow.", "The band gap is indirect, from a point near k = (0.5, −0.22, 0.17) to Γ. Both edges of the gap belong to the majority spin. The least direct gap within one spin lies at a point near k = (0.33, −0.34, 0.33). Here k is in the reciprocal axes of the conventional cell."]}, "run_times": {"relaxation_and_ground_state": ["The learned potential PET-OMat, first guess at the structure, which DFT may not use (17 atoms): 6 s on 4 vCPUs (AMD EPYC).", "r²SCAN+U single point, 16 runs (17 atoms): from 40 s (72 k-points, light settings) to 7.2 min (3×3×3 k-mesh, spin-polarised, light settings) on 4 vCPUs (Intel Xeon), summing to 24 min.", "r²SCAN+U single point, 62 runs (spin-polarised): from 17 s (17 atoms, 48 k-points, light settings) to 34 min (34 atoms, 90 k-points) on 16 vCPUs (Intel Xeon), summing to 2.7 h.", "r²SCAN+U search for the lowest filling of the orbitals, 3 runs (17 atoms, spin-polarised, light settings): from 4.8 min (16 k-points) to 7.2 min (12 k-points) on 4 vCPUs (Intel Xeon), summing to 18 min.", "r²SCAN+U relaxation, 6 runs (17 atoms, spin-polarised): from 6.7 min (192 k-points, 11 steps) to 30 min (80 k-points, 13 steps) on 16 vCPUs (Intel Xeon), summing to 99 min.", "r²SCAN+U relaxation, with its SCF unconverged, 2 runs (17 atoms, spin-polarised): 1.8 min (48 k-points) and 5.2 min (80 k-points, 3 steps) on 16 vCPUs (Intel Xeon).", "r²SCAN+U single point with band energies, 3 runs (17 atoms, spin-polarised): from 24 s (3×3×3 k-mesh, bands at 18 k-points) to 2.0 min (180 k-points, bands at 113 k-points) on 16 vCPUs, summing to 3.7 min.", "r²SCAN+U+SOC single point with band energies, 2 runs (17 atoms, 3×3×3 k-mesh): 3.8 min (bands at 18 k-points) and 25 min (with a search for the band edges over many further k-points) on 16 vCPUs (Intel Xeon).", "Together these used 83 vCPU-hours."]}}